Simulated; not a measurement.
{"formula": "Zn4SeS3", "space_group": "P-43m", "property": "a dopant's or impurity's charge states, levels and formation energy", "of": {"defect": "Ga on Zn's site"}, "series": ["Guests on Zn's site in Zn4SeS3 (P-43m)", "Ga on Zn's site in different crystals"], "results": {"r²SCAN": {"method": {"name": "r²SCAN supercell at one k-point, searched from several starting structures in PBEsol, corrected for its size, and set against HSE06's band edges, with the energies of the states that are stable or nearly so from a larger supercell of 96 atoms", "program": "VASP 6.6.1 for the supercells and the alignment of the band edges, and our DFT code for the host's permittivities, gap in HSE06 and competing phases, with our own scripts for the search, the relaxations and the size correction", "known_error": "As it's run here, 16 levels of single donors were 0.12 eV from measured ones on average, or 39% of their mean depth. It gave no value for 4 more, which may be the harder ones. The tests of the method as it's run here weren't blind: the calculation, and our rules for which values count, were refined after results on those cases had been seen, though nothing was fitted to them. With earlier builds and no larger supercell, a blind test missed our pass mark on 20 donors, whose depths were 0.15 eV from measured ones on average (75% of the mean depth). Formation energies were checked only for 8 interstitial 3d metals in Si, and were 0.43 eV (16%) from measured ones on average, and mostly too low.", "formation_energies": "They are VASP's, all shifted by under 0.01 eV, which is our DFT code's difference from it on single points at a charge of +1, each with its own elements. That is because VASP's PAW files here are lighter."}, "values": {"host_band_gap_in_HSE06_eV": 3.03, "stable_charges": null, "transition_levels": [{"charges": "+1/0", "above_valence_band_eV": null, "below_conduction_band_eV": null}, {"charges": "0/-1", "above_valence_band_eV": null, "below_conduction_band_eV": null}], "formation_energy_with_fermi_level_at_valence_band_top_eV": {"+1": -1.41, "0": null, "-1": 4.18}, "formation_energy_with_fermi_level_in_mid_gap_eV": 0.11, "growth_for_these_energies": {"favours_the_defect": "most", "chemical_potentials_from_elements_at_0_K_eV": {"Ga": -0.45, "Zn": -0.77}, "in_equilibrium_with": ["the phases into which the crystal would decompose, in its place", "solid GaSe from the Materials Project", "solid ZnSe from the Materials Project"]}, "unpaired_electrons": {"+1": 0, "0": 1, "-1": 0}}, "bader_charges": {"method": "Bader's partition of r²SCAN's density in our DFT code, on VASP's structures and spins, in units of e. They are usually much smaller than formal charges.", "by_the_cell's_charge": {"+1": {"guest": 1.29, "atom_that_it_replaces": 0.93, "nearest_neighbours": [{"element": "Se", "count": 1, "mean_charge": -0.8, "in_the_perfect_crystal": -0.84}, {"element": "S", "count": 3, "mean_charge": -0.94, "in_the_perfect_crystal": -0.97}]}, "−1": {"guest": 0.57, "atom_that_it_replaces": 0.93, "nearest_neighbours": [{"element": "Zn", "count": 3, "mean_charge": 0.92, "in_the_perfect_crystal": 0.93}, {"element": "S", "count": 3, "in_the_perfect_crystal": -0.97}]}}}, "second_code": {"method": "Our DFT code repeated the stable states in r²SCAN as single points on VASP's structures and spins, with its own PAW files and its own energies of the elements. It then searched each for a lower electronic state, with the spin free and the atoms held. The structures, the band edges, any change in a larger supercell and any hydrogen-like estimate are taken from the first calculation, so those aren't checked. For a localised carrier only the closed shell at its structure was repeated, since its energy is taken from that.", "formation_energy_from_the_elements_in_mid_gap": {"VASP_eV": 0.43, "dft_eV": 0.43, "difference_as_percent": -0.9}, "search_by_charge": {"+1": "It found no state more than 0.05 eV lower.", "−1": "It found no state more than 0.05 eV lower."}}}, "HSE06": {"method": {"name": "HSE06 supercell at one k-point, with the atoms relaxed from where r²SCAN left them after a search in PBEsol, and corrected for its size, with r²SCAN's changes of energy in a larger supercell of 96 atoms", "program": "Our DFT code, after the semilocal runs in VASP 6.6.1, with our own scripts for the search, the relaxations and the size correction", "known_error": "As it's run here, 19 levels of single donors were 0.10 eV from measured ones on average, or 32% of their mean depth. It gave no value for 1 more, which may be the harder ones. The tests of the method as it's run here weren't blind: the calculation, and our rules for which values count, were refined after results on those cases had been seen, though nothing was fitted to them. With an earlier build of VASP, no larger supercell and the atoms held, a blind test missed our pass mark on 20 donors, whose depths were 0.13 eV from measured ones on average (59% of the mean depth)."}, "values": {"host_band_gap_eV": 3.03, "stable_charges": null, "transition_levels": [{"charges": "+1/-1", "above_valence_band_eV": null, "below_conduction_band_eV": null}]}}, "DD-RSH-CAM": {"method": {"name": "DD-RSH-CAM supercell at one k-point, with the atoms relaxed from where r²SCAN left them after a search in PBEsol, and corrected for its size, with r²SCAN's changes of energy in a larger supercell of 96 atoms", "program": "Our DFT code, after the semilocal runs in VASP 6.6.1, with our own scripts for the search, the relaxations and the size correction", "known_error": "As it's run here, 20 levels of single donors were 0.15 eV from measured ones on average, or 50% of their mean depth, and mostly too deep. The tests of the method as it's run here weren't blind: the calculation, and our rules for which values count, were refined after results on those cases had been seen, though nothing was fitted to them. With an earlier build of VASP, no larger supercell and the atoms held, a blind test missed our pass mark on 17 donors, whose depths were 0.19 eV from measured ones on average (79% of the mean depth)."}, "values": {"host_band_gap_eV": 3.71, "stable_charges": [1, -1], "further_charges_may_be_stable": true, "transition_levels": [{"charges": "+1/-1", "above_valence_band_eV": 3.37, "below_conduction_band_eV": 0.33}]}}}, "formation_energy_from_the_elements_in_mid_gap": {"about": "The guest comes from its element at 0 K, and any atom that it replaces returns to its own, so no compound limits their chemical potentials. The Fermi level is in the middle of HSE06's gap, and each method has its own lowest charge there. The elements have r²SCAN's structures and magnetic orders in each method, but for weak moments and moves worth under 0.05 eV, and any change that r²SCAN found in a larger supercell is added in each. Unless it's noted otherwise, the r²SCAN and rev-vdW-DF2 values are VASP's, shifted by our DFT code's difference from it on single points in r²SCAN. The HSE06 value comes from the same code and supercells as its levels, with no dispersion forces. The rev-vdW-DF2 value comes from single points in VASP on r²SCAN's structures and spins, at each charge within 0.5 eV of the lowest in r²SCAN. HSE06's and rev-vdW-DF2's formation energies haven't been checked against measurements.", "r²SCAN": {"program": "VASP, shifted towards our DFT code", "charge": 1, "energy_eV": 0.43}, "HSE06": {"program": "our DFT code", "charge": 1, "energy_eV": 0.4, "by_charge_with_fermi_level_at_valence_band_top_eV": {"+1": -1.12}}, "rev-vdW-DF2": {"program": "VASP, shifted towards our DFT code", "charge": 1, "energy_eV": 0.4}, "agreement": {"on_the_sign": "they agree", "spread_eV": 0.03, "spread_as_percent_of_the_mean_size": 7}}, "explaining_quantities": {"about": "These are for the first supercell, and the charges that came out stable, except those whose energy is only an estimate. Each functional relaxes from the last one's structure, and stops once it's predicted to gain under 8 meV more (16 in r²SCAN, after its first step), so distances may be a few hundredths of an Å off its own minimum, or still the last one's. One k-point can split bonds that should be equal, by as much as 6% for a soft centre in a narrow gap, and so a splitting of that size doesn't show a real distortion. A guest's move off its site may be false too. Orbitals are Kohn–Sham ones at the supercell's one k-point, which misses the band edges, and count from that functional's own valence-band top with no correction for the cell's charge, so they aren't transition levels. The nearest atoms needn't all be bonded.", "host_band_edges_on_r²SCAN's_structure_with_the_mean_potentials_aligned": {"r²SCAN": {"valence_band_top_eV": 0.0, "conduction_band_bottom_eV": 2.4}, "HSE06": {"valence_band_top_eV": -0.42, "conduction_band_bottom_eV": 2.62}}, "host_static_permittivity_in_r²SCAN_principal_values": [8.8, 8.8, 8.8], "r²SCAN": {"moments_and_shares": "within VASP's atomic spheres", "nearest_atoms_of_the_replaced_atom_Å": {"S": [2.34, 2.34, 2.34], "Se": [2.42]}, "by_charge": {"+1": {"is_settled": false, "nearest_atoms_Å": {"S": [2.3, 2.3, 2.3], "Se": [2.38]}, "guest_off_its_site_Å": 0.03, "largest_move_of_a_host_atom_Å": 0.05, "the_cell's_moment_μB": 0, "highest_filled_orbital": {"eV": -0.57, "percent_on_the_guest": 0}, "lowest_empty_orbital": {"eV": 3.17, "percent_on_the_guest": 35}}, "0": {"is_settled": false, "nearest_atoms_Å": {"S": [2.48, 2.48, 2.5], "Se": [2.55]}, "guest_off_its_site_Å": 0.19, "largest_move_of_a_host_atom_Å": 0.21, "percent_of_the_trapped_carrier_on_the_guest": 39}, "-1": {"is_settled": false, "no_atom_moved_in_this_functional": true, "nearest_atoms_Å": {"S": [2.53, 2.53, 2.56], "Zn": [2.82, 2.88, 2.9]}, "guest_off_its_site_Å": 1.19, "largest_move_of_a_host_atom_Å": 0.29, "the_cell's_moment_μB": 0, "highest_filled_orbital": {"eV": 1.36, "percent_on_the_guest": 36}, "lowest_empty_orbital": {"eV": 3.63, "percent_on_the_guest": 24}}}}, "HSE06": {"moments_and_shares": "Hirshfeld's and Voronoi's, in our DFT code", "nearest_atoms_of_the_replaced_atom_Å": {"S": [2.34, 2.34, 2.34], "Se": [2.42]}, "by_charge": {"+1": {"is_settled": false, "nearest_atoms_Å": {"S": [2.31, 2.31, 2.31], "Se": [2.4]}, "guest_off_its_site_Å": 0.02, "largest_move_of_a_host_atom_Å": 0.05, "the_cell's_moment_μB": 0, "highest_filled_orbital": {"eV": -0.59, "percent_on_the_guest": 0}, "lowest_empty_orbital": {"eV": 3.88, "percent_on_the_guest": 24}}, "-1": {"is_settled": false, "nearest_atoms_Å": {"S": [2.51, 2.51, 2.54], "Zn": [2.83, 2.9, 2.91]}, "guest_off_its_site_Å": 1.16, "largest_move_of_a_host_atom_Å": 0.29, "the_cell's_moment_μB": 0, "highest_filled_orbital": {"eV": 1.61, "percent_on_the_guest": 31}, "lowest_empty_orbital": {"eV": 4.3, "percent_on_the_guest": 19}}}}, "DD-RSH-CAM": {"moments_and_shares": "Hirshfeld's and Voronoi's, in our DFT code", "nearest_atoms_of_the_replaced_atom_Å": {"S": [2.34, 2.34, 2.34], "Se": [2.42]}, "by_charge": {"+1": {"nearest_atoms_Å": {"S": [2.29, 2.29, 2.29], "Se": [2.39]}, "guest_off_its_site_Å": 0.03, "largest_move_of_a_host_atom_Å": 0.06, "the_cell's_moment_μB": 0, "highest_filled_orbital": {"eV": -0.57, "percent_on_the_guest": 0}, "lowest_empty_orbital": {"eV": 4.63, "percent_on_the_guest": 21}}, "-1": {"nearest_atoms_Å": {"S": [2.48, 2.48, 2.52], "Zn": [2.83, 2.9, 2.91]}, "guest_off_its_site_Å": 1.14, "largest_move_of_a_host_atom_Å": 0.36, "the_cell's_moment_μB": 0, "highest_filled_orbital": {"eV": 1.91, "percent_on_the_guest": 32}, "lowest_empty_orbital": {"eV": 4.98, "percent_on_the_guest": 17}}}}}, "structure": {"host": {"relaxed_in": "r²SCAN", "relaxed_by": "our DFT code", "cell": {"a": 5.459}, "sites": [["Zn", "4e", 0.2564, 0.2564, 0.2564], ["Se", "1a", 0, 0, 0], ["S", "3c", 0, 0.5, 0.5]], "starting_structure": "an ordered model of a disordered alloy, made by putting other elements into a structure from the Materials Project or the Crystallography Open Database and relaxing it with the learned potential PET-OMat"}, "defect_in_r²SCAN": {"supercell_vectors_Å": [[-5.459, -5.459, 5.459], [-5.459, 5.459, 5.459], [-5.459, 0.0, -10.918]], "the_16_nearest_atoms_from_the_guest_by_charge_Å": {"+1, not settled": [["S", 1.32, -1.35, 1.32], ["S", -1.35, 1.32, 1.32], ["S", 1.33, 1.31, -1.35], ["Se", -1.37, -1.37, -1.38], ["Zn", 0.06, 2.69, 2.69], ["Zn", 2.7, 2.69, 0.05], ["Zn", 2.71, 0.04, 2.7], ["Zn", -0.02, 2.68, -2.79], ["Zn", -2.79, 2.68, -0.02], ["Zn", -2.8, -0.01, 2.68], ["Zn", 0.0, -2.8, 2.69], ["Zn", 2.69, -2.79, 0.0], ["Zn", 2.69, -0.02, -2.81], ["Zn", -2.8, 0.05, -2.8], ["Zn", 0.04, -2.81, -2.8], ["Zn", -2.8, -2.8, 0.03]], "0, not settled": [["S", -1.65, 1.32, 1.3], ["S", 1.29, 1.33, -1.65], ["S", 1.31, -1.67, 1.32], ["Se", -1.48, -1.46, -1.48], ["Zn", 2.55, -0.13, 2.57], ["Zn", 2.56, 2.57, -0.13], ["Zn", -0.13, 2.58, 2.57], ["Zn", 2.57, -0.11, -2.95], ["Zn", -2.96, -0.11, 2.57], ["Zn", -2.97, 2.59, -0.13], ["Zn", 2.59, -2.97, -0.11], ["Zn", -0.12, -2.97, 2.6], ["Zn", -0.13, 2.6, -2.97], ["Zn", -0.12, -2.89, -2.89], ["Zn", -2.89, -2.89, -0.11], ["Zn", -2.91, -0.1, -2.9]], "-1, not settled": [["S", -2.3, 0.75, 0.71], ["S", 0.71, 0.77, -2.3], ["S", 0.72, -2.34, 0.74], ["Zn", 1.92, -0.69, 1.94], ["Zn", 1.97, 1.99, -0.71], ["Zn", -0.74, 1.99, 1.98], ["Se", -1.93, -1.91, -1.92], ["S", 0.63, 3.39, 0.65], ["S", 0.62, 0.66, 3.39], ["S", 3.39, 0.66, 0.66], ["Zn", 1.97, -0.69, -3.55], ["Zn", -3.55, -0.7, 1.99], ["Zn", 1.99, -3.59, -0.7], ["Zn", -0.72, 2.02, -3.58], ["Zn", -3.59, 2.02, -0.7], ["Zn", -0.71, -3.59, 2.02]]}}}, "notes": {"on all the methods": ["Charges from +1 to −2 were calculated, in a supercell of 48 atoms whose images lie 9.5 Å apart. There, at one mean-value k-point, away from Γ, VASP relaxed 36 defect structures with PBEsol, and then, with r²SCAN, the best at each charge that the defect held. A relaxation stops, often at its first step in the second functional, once it is predicted to gain under 4 meV more in the first or 8 meV in the second (16 after its first step), and that gain is counted. One that runs out of steps may have up to 50 meV left. The size correction (after Kumagai and Oba) uses a static permittivity of 8.8. Of the structures in PBEsol, 12 began from random distortions, at charges of +1, 0 and −1. Where PBEsol left other forms near the best there, the lowest few were relaxed in r²SCAN too. Last, four in PBEsol began from the best structure of a nearby charge. That stage found no clearly lower state that is counted.", "Only the nearest neighbours are listed, so longer bonds may be left out.", "Every value leaves out spin–orbit coupling, which in r²SCAN narrows the host's gap by 0.05 eV (2%).", "The host was relaxed with its symmetry kept. On a coarser k-mesh that both codes took, VASP's gap with the supercell's PAW files differs from our DFT code's in HSE06 by −0.020 eV (−0.7%), and in DD-RSH-CAM by −0.018 eV (−0.5%).", "DD-RSH-CAM's share of exact exchange comes from the electronic permittivity in r²SCAN, and wasn't made self-consistent. Fitted to the screening in the random-phase approximation on r²SCAN's bands, its inverse range is 1.28 Å⁻¹.", "The search can still miss a lower structure. In 91 settled defects of a random sample, twelve further random starting structures at each charge that they held lowered the least energy at some Fermi level by over 0.1 eV in 11, in r²SCAN's first supercell. The median of those falls was 0.4 eV (17% of the gap), and the largest 1.9 eV. Counting unstable charges too, 27 of 424 states fell by over 0.1 eV. This record's values include no such further random structures.", "To scale any error here, 0.1 eV is 3.3% of this crystal's gap in HSE06. The tests and other runs of ours that the methods' notes cite mostly used earlier builds of the programs."], "on r²SCAN": ["Aligned by the mean electrostatic potential, HSE06's valence-band top lies 0.42 eV below r²SCAN's, and its conduction-band bottom 0.22 eV above r²SCAN's, whose gap is 2.40 eV with the supercell's settings. Unless it is said below, a deep level stays put while those edges move, so its depth changes by that edge's shift.", "With r²SCAN, VASP also relaxed the states that are stable or nearly so in a larger supercell, of 96 atoms whose images lie 13.4 Å apart, and corrected them likewise. That changed their energies by −0.02 eV at +1, −0.06 eV at 0, −0.05 eV at 0 with the electron trapped and −0.09 eV at −1. The results include those changes, while the structures and the relaxation that follows a capture are the first cell's. Any other charge takes the change of the nearest one that was repeated without a trapped carrier. Counting from the valence-band top, the first cell alone gave (+1/0) at 2.69 eV; (0/−1) unsettled at 2.97 eV. Not all of that is settled.", "The charges' crossing (+1/−1) lies 2.79 eV above the valence-band top.", "At a charge of +1, it has 3 S at 2.30 Å and 1 Se at 2.38 Å, where Zn had 3 S at 2.34 Å and 1 Se at 2.42 Å. At a charge of −1, it has 3 S at 2.53 to 2.56 Å and 3 Zn at 2.82 to 2.90 Å, where Zn had 3 S at 2.34 Å and 1 Se at 2.42 Å (of which 1 Se is now 3.32 Å away), and lies 1.2 Å off the site. At a charge of 0 the defect has the localised electron. 39% of its orbital is on one Ga, with 39% in all on three S and 6% on one Se nearby. The Ga's 3 bonds to S, of 2.30 Å, lengthen by 0.18 Å, and its bond to Se, of 2.38 Å, lengthens by 0.18 Å. The Ga moves 0.18 Å relative to those neighbours.", "These energies put the crystal 8 meV per atom above its competing phases of other formulas, which is within the functional's error, so it is taken as level with them, which narrows the chemical potentials' range or fixes them.", "The following capture's numbers are only for information, and aren't settled, since the energy of one of its two charges isn't. At a charge of 0 the defect can capture a hole from the valence-band top, which frees 2.66 eV. The atoms then move, by 3.6 amu^½ Å in mass-weighted distance, and give 0.88 eV to phonons, so the emission peaks at 1.77 eV. Of that relaxation, 0.12 eV is the correction for the cell's size, mostly for the ions' polarisation beyond it. The motion and its forces are only those within the cell. By the forces that set off that motion, the phonons' mean energy is 30 meV, and so the Huang–Rhys factor is 30. That makes the band 0.38 eV wide at half its height in the cold, and 0.53 eV at 300 K. The two states' parabolas cross 0.89 eV up, which is the classical barrier to capture without light. Any error in HSE06's gap passes into these energies.", "The search stops at a charge of −2, though the defect may have room for more electrons. So a level may be missing, and the formation energy too high where the Fermi level is high. Runs beyond it were made, but some didn't settle or moved atoms too far out for this cell.", "At a charge of 0 the electron is loosely trapped. In our tests such ones came out up to 1.1 eV deeper than in HSE06, so that charge's energy and levels aren't settled.", "These numbers aren't settled, and are only for information. The charges that came out stable are +1, 0 and −1. With the Fermi level at the valence-band top, the formation energy came out at 1.25 eV at a charge of 0. A localised carrier's energy is from an orbital of the distorted cell without it, and moves with its band edge from r²SCAN to HSE06. Counted from the valence-band top, the runs put the level (+1/0) at 2.65 eV and the level (0/−1) at 2.93 eV.", "With the Fermi level at the valence-band top, the formation energy is 8.28 eV at a charge of −2. By these runs that charge is never stable, and in a larger cell the defect may not keep it.", "With the Fermi level less than 1.41 eV above the valence-band top its energy is below zero, so it would form until it had pushed the Fermi level back.", "HSE06 often makes so wide a gap too narrow, by a few tenths of an eV or, in the widest, by over 2 eV, so levels may lie further from one edge or both than is given, and one just inside the true gap may be missed. The edges' error also passes into the formation energies of charged states, and of those with a shallow or localised carrier.", "The chemical potentials rest on energies at 0 K in r²SCAN, by our DFT code, of the elements, the host and any competing phases, each relaxed within its symmetry and searched for lower magnetic states in small cells. Those phases were picked from lists of known and predicted crystals by earlier calculations and learned potentials' estimates, so one may have been missed. Unmeasured cells that seem to be only the host with a little of the guest weren't counted.", "The formation energy depends only on the difference between the two chemical potentials, and other pairs may give the same."], "on HSE06": ["Our DFT code then relaxed the perfect cell and five of the defect's structures in HSE06, on the same lattice. The perfect cell's atoms hardly moved. The valence-band top and the gap of 3.03 eV are HSE06's by our DFT code for the crystal's own cell, whose atoms were relaxed likewise, but on a k-mesh and with its symmetry kept. That hardly changed the gap.", "At each structure's end our DFT code searched for a lower electronic state, with the net spin free. The atoms were held in that search, so it can miss a state that is lower only once they have moved. For the states that count it found none more than 0.03 eV lower.", "With r²SCAN, VASP also relaxed the states that are stable or nearly so in a larger supercell, of 96 atoms whose images lie 13.4 Å apart, and corrected them likewise. That changed their energies by −0.02 eV at +1, −0.05 eV at 0 and −0.09 eV at −1. HSE06 wasn't run in that cell, and its energies at those charges are given the same changes. Any other charge takes the change of the nearest one that was repeated without a trapped carrier. Where its own electron is spread and not trapped, that state takes the change of the one without it.", "As the Fermi level rises through the gap, the defect's charge seems to go from +1 to −1. (+1/−1) isn't settled: at a charge of 0, the study in r²SCAN, with self-interaction taken out, traps its electron, and the hybrid binds it less than that study does, and by under 0.6 eV if at all, starting from a structure from that study. Whatever that state's energy, the charges +1 and −1 cross 2.88 eV above the valence-band top and 0.15 eV below the conduction-band bottom, so the donor level is at least that deep. The charge of −1 may not be stable at all, since the state at a charge of 0 may lie lower.", "Counting from the valence-band top, the study from r²SCAN's energies, in the same gap, has (+1/0) at 2.66 eV; (0/−1) unsettled at 2.93 eV. That study's energy at a charge of 0 isn't plain r²SCAN's, whose self-interaction tends to spread a carrier. The trapped electron's energy is taken from its orbital, as calculated in the same structure without that carrier. Not all of that study's levels are settled.", "At a charge of +1, it has 3 S at 2.31 Å and 1 Se at 2.40 Å, where Zn had 3 S at 2.34 Å and 1 Se at 2.42 Å. At a charge of −1, it has 3 S at 2.51 to 2.54 Å and 3 Zn at 2.83 to 2.91 Å, where Zn had 3 S at 2.34 Å and 1 Se at 2.42 Å (of which 1 Se is now 3.29 Å away), and lies 1.2 Å off the site.", "The defect's own relaxation in HSE06 gained 0.01 eV at +1, 0.01 eV at −1 and 0.01 eV at −2. With self-interaction taken out, the study in r²SCAN traps an electron 0.38 eV from the conduction-band bottom, at a charge of 0. Methods can differ by half an eV or more on such a carrier, even on one structure.", "The search stops at a charge of −2, though the defect may have room for more electrons. So a level may be missing where the Fermi level is high. Runs beyond it were made, but some didn't settle or moved atoms too far out for this cell.", "These further numbers aren't settled. A state at a charge of 0 isn't counted, since a carrier is bound less than in r²SCAN with its self-interaction taken out. If it is counted, then by HSE06's own states, at +1, 0, −1 and −2, (+1/0) lies 0.01 eV inside the conduction band.", "HSE06 often makes so wide a gap too narrow, by a few tenths of an eV or, in the widest, by over 2 eV, so levels may lie further from one edge or both than is given, and one just inside the true gap may be missed."], "on DD-RSH-CAM": ["Our DFT code then relaxed the perfect cell and five of the defect's structures in DD-RSH-CAM, on the same lattice. The perfect cell's atoms hardly moved. The valence-band top and the gap of 3.71 eV are DD-RSH-CAM's by our DFT code for the crystal's own cell, whose atoms were relaxed likewise, but on a k-mesh and with its symmetry kept. That widened the gap by 0.01 eV. DD-RSH-CAM's share of exact exchange falls from 100% at short range to 18% at long range, which is the inverse of the crystal's electronic permittivity, and is half way between at 0.4 Å.", "At each structure's end our DFT code searched for a lower electronic state, with the net spin free. The atoms were held in that search, so it can miss a state that is lower only once they have moved. For the states that count it found none more than 0.03 eV lower.", "With r²SCAN, VASP also relaxed the states that are stable or nearly so in a larger supercell, of 96 atoms whose images lie 13.4 Å apart, and corrected them likewise. That changed their energies by −0.02 eV at +1, −0.05 eV at 0 and −0.09 eV at −1. DD-RSH-CAM wasn't run in that cell, and its energies at those charges are given the same changes. Any other charge takes the change of the nearest one that was repeated without a trapped carrier. Where its own electron is spread and not trapped, that state takes the change of the one without it.", "As the Fermi level rises through the gap, the defect's charge goes from +1 to −1. (+1/−1) lies 3.37 eV above the valence-band top and 0.33 eV below the conduction-band bottom. It takes more than one electron at once (negative U), and there the charge 0 lies 0.18 eV higher.", "Counting from the valence-band top, the study from r²SCAN's energies, in HSE06's gap of 3.0 eV, has (+1/0) at 2.66 eV; (0/−1) unsettled at 2.93 eV. That puts (+1/0) 0.38 eV below HSE06's conduction-band bottom. That study's energy at a charge of 0 isn't plain r²SCAN's, whose self-interaction tends to spread a carrier. The trapped electron's energy is taken from its orbital, as calculated in the same structure without that carrier. Not all of that study's levels are settled.", "At a charge of +1, it has 3 S at 2.29 Å and 1 Se at 2.39 Å, where Zn had 3 S at 2.34 Å and 1 Se at 2.42 Å. At a charge of −1, it has 3 S at 2.48 to 2.52 Å and 3 Zn at 2.83 to 2.91 Å, where Zn had 3 S at 2.34 Å and 1 Se at 2.42 Å (of which 1 Se is now 3.21 Å away), and lies 1.1 Å off the site.", "The defect's own relaxation in DD-RSH-CAM gained 0.01 eV at +1, 0.05 eV at 0, 0.03 eV at −1 and 0.05 eV at −2. With self-interaction taken out, the study in r²SCAN traps an electron 0.38 eV from the conduction-band bottom, at a charge of 0. Methods can differ by half an eV or more on such a carrier, even on one structure.", "The following capture's numbers are only for information, and aren't settled, since one of its two states isn't counted as stable. At a charge of −1 the defect can capture a hole from the valence-band top, which frees 3.20 eV. The atoms then move, by 7.2 amu^½ Å in mass-weighted distance, and give 0.99 eV to phonons, so the emission peaks at 2.21 eV. Of that relaxation, 0.12 eV is the correction for the cell's size, mostly for the ions' polarisation beyond it. The motion and its forces are only those within the cell. By the forces that set off that motion, the phonons' mean energy is 26 meV, and so the Huang–Rhys factor is 38. That makes the band 0.38 eV wide at half its height in the cold, and 0.55 eV at 300 K. The two states' parabolas cross 1.2 eV up, which is the classical barrier to capture without light. Any error in DD-RSH-CAM's gap passes into these energies. This capture is at the level (0/−1), 3.20 eV above the valence-band top and 0.51 eV below the conduction-band bottom. That isn't among the levels above, since the state at a charge of 0 misses being stable by 0.18 eV where it comes nearest. In that state, with one unpaired electron and 72% of the atoms' spin on one Ga and three S, it has 3 S at 2.43 Å and 1 Se at 2.53 Å, where Zn had 3 S at 2.34 Å and 1 Se at 2.42 Å, and lies 0.3 Å off the site.", "The search stops at a charge of −2, though the defect may have room for more electrons. So a level may be missing where the Fermi level is high. Runs beyond it were made, but some didn't settle or moved atoms too far out for this cell."]}, "run_times": ["HSE06 single point, with a search for lower states, in our DFT code (48 atoms): 111 s on 8 vCPUs (AMD EPYC).", "HSE06 relaxation, with a search for lower states, in our DFT code, 6 runs (48 atoms): 55 to 540 s each on 8 vCPUs (AMD EPYC, Intel Xeon).", "HSE06 band edges of the host in our DFT code (8 atoms): 5 s on 16 vCPUs (AMD EPYC).", "HSE06 relaxation of the host's own cell in our DFT code (8 atoms): 12 s on 8 vCPUs (AMD EPYC).", "HSE06 band edges of the host in our DFT code (8 atoms): 9 s on 8 vCPUs (AMD EPYC).", "DD-RSH-CAM single point, with a search for lower states, in our DFT code, 2 runs (48 atoms): 128 to 274 s each on 8 vCPUs (AMD EPYC, Intel Xeon).", "DD-RSH-CAM relaxation, with a search for lower states, in our DFT code, 6 runs (48 atoms): 63 to 845 s each on 8 vCPUs (AMD EPYC, Intel Xeon).", "DD-RSH-CAM band edges of the host in our DFT code (8 atoms): 8 s on 16 vCPUs (AMD EPYC).", "DD-RSH-CAM relaxation of the host's own cell in our DFT code (8 atoms): 11 s on 8 vCPUs (AMD EPYC).", "DD-RSH-CAM band edges of the host in our DFT code (8 atoms): 12 s on 8 vCPUs (AMD EPYC).", "HSE06 single point of a reference in our DFT code, 2 runs (2 to 4 atoms): 15 to 23 s each on 8 vCPUs (AMD EPYC).", "r²SCAN single point, with a search for lower states, in our DFT code, 4 runs (48 atoms): 29 to 80 s each on 8 vCPUs (AMD EPYC, Intel Xeon).", "r²SCAN single point of a reference in our DFT code, 2 runs (2 to 4 atoms): 4 s each on 8 vCPUs (AMD EPYC)."]}